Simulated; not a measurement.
{"formula": "La2Ti2O7", "space_group": "P2_1", "property": "phonon spectrum", "method": {"name": "harmonic phonons by finite displacements in r²SCAN", "program": "The DFT code for the forces and phonopy 4.13 for the interpolation, with our own scripts for the force constants and sums", "known_error": "In our tests of r²SCAN on insulators without moments, the highest optical frequency at Γ, without any longitudinal shift, was typically 1.3% from the measured one (91 crystals) and the entropy at 298 K 1.2% (62), with nine in ten within about 6 and 4%, but one soft polar mode was 30% too low."}, "notes": ["The force constants are from frozen waves at 8 distinct wavevectors, on a superlattice that is at least 11 Å across.", "The LO–TO splitting is from Born charges and ε∞ found by perturbation theory with r²SCAN.", "The optical frequencies at Γ are without the shift of the longitudinal modes.", "The sums over the modes are given whether or not the crystal survives to each temperature, and leave out anharmonicity and thermal expansion.", "An instability between the calculated wavevectors could be missed, as could a weak one to a uniform strain.", "The Debye temperature is that of a Debye spectrum with the same mean frequency, and can lie far from the usual one, which rests on the sound waves.", "The dispersion's lines are in the reciprocal axes of the conventional cell, and run from Γ up to the wave that doubles the primitive cell. A point with * is interpolated, which is least sure for the lowest branches, and can make a real mode imaginary. At ζ = 0 the longitudinal modes have their shift for that direction. Only the lowest and the highest modes are listed, and … stands for the rest.", "Wavevectors q are in the reciprocal axes of the conventional cell.", "The remaining notes are on the crystal's structure and ground state.", "In a wide-gap oxide of Ti, V, Nb, Ta, Mo or W, the gap in r²SCAN is typically 0 to 15% below the measured edge of absorption, by our tests."], "values": {"has_imaginary_modes": false, "highest_frequency_cm-1": 830, "optical_frequencies_at_gamma_cm-1": [37, 46, 61, 70, 75, 75, 84, 87, 93, 93, 97, 102, 104, 110, 112, 113, 124, 128, 129, 133, 136, 139, 152, 152, 158, 159, 168, 171, 174, 175, 178, 179, 184, 185, 191, 198, 203, 209, 211, 214, 220, 223, 223, 228, 229, 235, 241, 244, 244, 251, 255, 265, 267, 272, 273, 281, 288, 288, 290, 303, 310, 315, 317, 320, 326, 328, 335, 339, 344, 347, 350, 352, 361, 364, 371, 372, 375, 379, 382, 386, 387, 389, 393, 396, 399, 414, 415, 419, 425, 429, 440, 441, 448, 451, 453, 455, 475, 477, 481, 484, 487, 496, 497, 506, 512, 516, 518, 524, 525, 538, 548, 556, 562, 563, 598, 600, 609, 615, 626, 628, 640, 723, 728, 745, 772, 779, 784, 792, 795], "highest_longitudinal_frequency_at_gamma_cm-1": 823, "frequencies_at_zone_boundary_cm-1": {"q = (0, 0, 1/2)": [30, 32, 43, 45, 46, 48, 74, 77, 79, 80, 84, 93, 97, 100, 100, 104, 104, 112, 116, 120, 128, 129, 136, 137, 143, 150, 156, 161, 162, 167, 172, 174, 175, 178, 183, 184, 186, 192, 202, 203, 210, 213, 218, 219, 221, 224, 229, 231, 237, 241, 242, 247, 256, 258, 259, 273, 275, 276, 281, 282, 285, 304, 305, 309, 310, 314, 317, 318, 334, 334, 339, 345, 351, 353, 355, 361, 361, 368, 373, 376, 379, 382, 385, 388, 390, 398, 398, 413, 415, 416, 430, 436, 436, 443, 444, 450, 451, 462, 467, 477, 480, 483, 487, 492, 498, 501, 504, 511, 519, 521, 524, 542, 546, 558, 558, 563, 588, 600, 603, 612, 619, 628, 636, 664, 728, 743, 773, 773, 784, 786, 795, 796], "q = (1/2, 0, 1/2)": [39, 54, 64, 69, 77, 81, 82, 85, 86, 89, 99, 100, 102, 106, 109, 112, 114, 121, 123, 126, 129, 130, 133, 139, 147, 150, 159, 160, 167, 168, 178, 182, 190, 190, 194, 198, 203, 204, 210, 212, 222, 223, 232, 232, 236, 237, 239, 244, 252, 255, 260, 262, 265, 269, 269, 272, 273, 278, 284, 286, 297, 297, 302, 302, 310, 312, 317, 321, 324, 334, 335, 338, 345, 348, 349, 351, 361, 364, 369, 372, 381, 382, 386, 388, 390, 393, 410, 410, 416, 419, 433, 433, 436, 439, 451, 451, 465, 468, 472, 475, 479, 484, 488, 490, 497, 497, 503, 509, 520, 521, 522, 538, 546, 550, 555, 558, 597, 603, 616, 620, 620, 637, 677, 678, 737, 741, 746, 756, 782, 784, 792, 795], "q = (1/2, 0, 0)": [40, 53, 63, 70, 78, 79, 84, 85, 87, 89, 97, 100, 101, 106, 109, 112, 112, 119, 123, 124, 129, 134, 135, 136, 145, 147, 160, 160, 162, 175, 178, 183, 187, 189, 194, 198, 205, 209, 209, 211, 219, 224, 230, 232, 235, 241, 244, 245, 251, 255, 260, 262, 262, 268, 270, 272, 272, 278, 285, 289, 294, 295, 302, 302, 311, 312, 317, 318, 323, 328, 333, 335, 347, 349, 356, 358, 364, 365, 369, 371, 375, 378, 384, 389, 394, 394, 412, 412, 417, 420, 432, 434, 438, 438, 446, 449, 464, 468, 472, 476, 478, 482, 491, 493, 496, 499, 501, 508, 516, 521, 530, 543, 544, 547, 553, 561, 597, 607, 613, 620, 624, 634, 674, 676, 736, 739, 747, 756, 782, 784, 792, 795], "q = (0, 1/2, 0)": [55, 55, 77, 77, 80, 80, 86, 86, 93, 93, 98, 98, 103, 103, 108, 108, 112, 112, 122, 122, 123, 123, 135, 135, 144, 144, 151, 151, 154, 154, 170, 170, 184, 184, 192, 192, 203, 203, 216, 216, 221, 221, 223, 223, 239, 239, 246, 246, 249, 249, 256, 256, 261, 261, 269, 269, 274, 274, 286, 286, 299, 299, 306, 306, 312, 312, 323, 323, 328, 328, 337, 337, 344, 344, 348, 348, 356, 356, 364, 364, 376, 376, 384, 384, 396, 396, 407, 407, 420, 420, 424, 424, 441, 441, 448, 448, 462, 462, 470, 470, 480, 480, 487, 487, 494, 494, 504, 504, 511, 511, 534, 534, 543, 543, 556, 556, 593, 593, 600, 600, 639, 639, 680, 680, 729, 729, 748, 748, 778, 778, 822, 822], "q = (1/2, 1/2, 1/2)": [56, 56, 73, 73, 81, 81, 86, 86, 90, 90, 99, 99, 104, 104, 107, 107, 112, 112, 117, 117, 120, 120, 133, 133, 148, 148, 169, 169, 179, 179, 190, 190, 195, 195, 211, 211, 216, 216, 220, 220, 230, 230, 236, 236, 247, 247, 254, 254, 255, 255, 263, 263, 274, 274, 278, 278, 285, 285, 292, 292, 300, 300, 305, 305, 312, 312, 326, 326, 327, 327, 339, 339, 343, 343, 354, 354, 360, 360, 367, 367, 373, 373, 380, 380, 395, 395, 402, 402, 409, 409, 417, 417, 432, 432, 446, 446, 453, 453, 464, 464, 472, 472, 483, 483, 494, 494, 506, 506, 514, 514, 524, 524, 546, 546, 560, 560, 594, 594, 606, 606, 662, 662, 677, 677, 738, 738, 741, 741, 783, 783, 814, 814], "q = (0, 1/2, 1/2)": [56, 56, 74, 74, 82, 82, 84, 84, 93, 93, 98, 98, 103, 103, 108, 108, 112, 112, 122, 122, 124, 124, 135, 135, 144, 144, 150, 150, 154, 154, 173, 173, 184, 184, 188, 188, 204, 204, 216, 216, 221, 221, 227, 227, 235, 235, 241, 241, 248, 248, 259, 259, 265, 265, 270, 270, 272, 272, 284, 284, 300, 300, 304, 304, 314, 314, 323, 323, 333, 333, 338, 338, 343, 343, 348, 348, 354, 354, 363, 363, 378, 378, 386, 386, 394, 394, 406, 406, 421, 421, 428, 428, 436, 436, 452, 452, 461, 461, 469, 469, 481, 481, 486, 486, 494, 494, 499, 499, 510, 510, 533, 533, 545, 545, 558, 558, 592, 592, 600, 600, 639, 639, 681, 681, 727, 727, 748, 748, 778, 778, 822, 822], "q = (1/2, 1/2, 0)": [57, 57, 73, 73, 79, 79, 84, 84, 92, 92, 98, 98, 105, 105, 109, 109, 113, 113, 116, 116, 121, 121, 133, 133, 148, 148, 169, 169, 178, 178, 191, 191, 196, 196, 212, 212, 217, 217, 221, 221, 229, 229, 234, 234, 247, 247, 253, 253, 259, 259, 261, 261, 275, 275, 280, 280, 286, 286, 291, 291, 299, 299, 307, 307, 317, 317, 322, 322, 328, 328, 340, 340, 344, 344, 353, 353, 360, 360, 368, 368, 372, 372, 383, 383, 392, 392, 404, 404, 406, 406, 420, 420, 427, 427, 441, 441, 457, 457, 464, 464, 472, 472, 485, 485, 494, 494, 506, 506, 516, 516, 525, 525, 545, 545, 560, 560, 594, 594, 606, 606, 661, 661, 677, 677, 738, 738, 742, 742, 783, 783, 814, 814]}, "dispersion_cm-1": {"(ζ, 0, 0)": {"ζ = 0": [0, 0, 0, 38, 46, 61, 70, 75, 80, 84, 87, 93, 93, 97, 102, 104, 111, "…", 772, 779, 784, 793, 795], "ζ = 1/4*": [35, 42, 46, 57, 62, 75, 76, 81, 86, 86, 90, 93, 98, 99, 103, "…", 768, 780, 782, 793, 794], "ζ = 1/2": [40, 53, 63, 70, 78, 79, 84, 85, 87, 89, 97, 100, 101, 106, 109, "…", 756, 782, 784, 792, 795]}, "(0, ζ, 0)": {"ζ = 0": [0, 0, 0, 37, 55, 62, 70, 75, 75, 84, 87, 93, 93, 97, 103, 104, 110, 113, "…", 779, 780, 784, 792, 823], "ζ = 1/4*": [33, 59, 62, 62, 74, 79, 82, 85, 85, 90, 91, 93, 94, 100, 102, "…", 753, 780, 782, 804, 830], "ζ = 1/2": [55, 55, 77, 77, 80, 80, 86, 86, 93, 93, 98, 98, 103, 103, 108, 108, 112, 112, 122, 122, 123, 123, 135, 135, 144, 144, 151, 151, 154, 154, "…", 680, 680, 729, 729, 748, 748, 778, 778, 822, 822]}, "(0, 0, ζ)": {"ζ = 0": [0, 0, 0, 43, 46, 61, 70, 75, 75, 85, 87, 93, 97, 101, 102, 104, 111, "…", 774, 784, 787, 795, 796], "ζ = 1/4*": [17, 24, 34, 41, 45, 61, 63, 74, 78, 84, 87, 94, 97, 100, 101, "…", 773, 784, 787, 795, 796], "ζ = 1/2": [30, 32, 43, 45, 46, 48, 74, 77, 79, 80, 84, 93, 97, 100, 100, "…", 773, 784, 786, 795, 796]}}, "density_of_states": {"bin_width_cm-1": 50, "percent_of_modes": [1, 9, 10, 8, 10, 9, 9, 9, 7, 8, 6, 3, 3, 2, 3, 2, 1]}, "mean_frequency_cm-1": 340, "mean_frequency_by_element_cm-1": {"La": 126, "Ti": 325, "O": 405}, "debye_temperature_of_the_mean_frequency_K": 651, "widest_gap_cm-1": 25, "branch_groups": [{"branches": 116, "range_cm-1": [0, 563], "kinetic_energy_percent": {"O": 61, "La": 21, "Ti": 19}}, {"branches": 8, "range_cm-1": [588, 708], "kinetic_energy_percent": {"O": 81, "Ti": 18}}, {"branches": 8, "range_cm-1": [721, 830], "kinetic_energy_percent": {"O": 89, "Ti": 11}}], "zero_point_energy_meV_per_atom": 63.1, "vibrational_free_energy_meV_per_atom": {"50 K": 63, "100 K": 61, "200 K": 51, "298 K": 34, "600 K": -56, "1000 K": -231}, "vibrational_entropy_J_per_K_mol_atoms": {"50 K": 1.5, "100 K": 5.3, "200 K": 13.5, "298 K": 20.6, "600 K": 35.7, "1000 K": 47.9}, "isochoric_heat_capacity_J_per_K_mol_atoms": {"50 K": 3.2, "100 K": 8.2, "200 K": 15.7, "298 K": 19.5, "600 K": 23.3, "1000 K": 24.3}, "isochoric_specific_heat_at_298_K_J_per_g_K": 0.442, "mean_on_site_force_constant_N_per_m": {"La": 180, "Ti": 376, "O": 183}, "rms_displacement_along_one_axis_at_298_K_Å": {"La": 0.081, "Ti": 0.067, "O": 0.085}, "rms_displacement_along_one_axis_at_0_K_Å": {"La": 0.035, "Ti": 0.039, "O": 0.057}, "rms_displacement_by_axis_at_298_K_Å": {"La": {"a": 0.065, "b": 0.083, "c": 0.092}, "Ti": {"a": 0.072, "b": 0.064, "c": 0.066}, "O": {"a": 0.081, "b": 0.086, "c": 0.087}}}, "structure": {"cell": {"a": 7.784, "b": 5.564, "c": 13.078, "beta": 98.57}, "sites": [["La", "2a", 0.1474, 0, 0.0819], ["La", "2a", 0.2267, 0.5906, 0.4026], ["La", "2a", 0.2792, 0.0963, 0.6148], ["La", "2a", 0.3505, 0.5429, 0.8894], ["Ti", "2a", 0.0318, 0.5845, 0.6193], ["Ti", "2a", 0.0775, 0.0533, 0.8225], ["Ti", "2a", 0.4168, 0.5491, 0.1741], ["Ti", "2a", 0.4726, 0.0858, 0.379], ["O", "2a", 0.0334, 0.3308, 0.5178], ["O", "2a", 0.0297, 0.8959, 0.686], ["O", "2a", 0.0864, 0.7929, 0.9076], ["O", "2a", 0.1033, 0.3861, 0.7266], ["O", "2a", 0.1216, 0.2734, 0.9303], ["O", "2a", 0.1741, 0.6319, 0.1952], ["O", "2a", 0.2233, 0.0508, 0.3924], ["O", "2a", 0.2733, 0.6612, 0.5932], ["O", "2a", 0.3274, 0.0217, 0.8084], ["O", "2a", 0.3834, 0.2782, 0.1028], ["O", "2a", 0.4033, 0.7633, 0.0611], ["O", "2a", 0.4381, 0.4001, 0.3154], ["O", "2a", 0.476, 0.3302, 0.5197], ["O", "2a", 0.4897, 0.8919, 0.2704]], "relaxed_in": "r²SCAN", "starting_structure": "a measured one from the Crystallography Open Database"}, "ground_state": {"method": "r²SCAN", "program": "dft", "energy_above_hull_meV_per_atom": 0, "magnetic_order": "none"}, "notes_on_the_results": {"notes": ["The zone's boundary is listed only where a wave doubles the cell. The softest mode there has 56% of its kinetic energy on La, 24% on O and 20% on Ti, and moves the atoms mostly along b."]}, "run_times": {"this_property": ["r²SCAN single point, 595 runs: from 13 s (44 atoms, 32 k-points) to 96 s (88 atoms, 16 k-points) on 16 vCPUs, summing to 7.7 h.", "r²SCAN DFPT permittivity and Born charges with their ground state (44 atoms, 18 k-points, further k-points of its own for the field's response): 51 s on 16 vCPUs (AMD EPYC).", "phonopy, phonon spectrum and thermal properties from given force constants (44 atoms): 14 s on 4 vCPUs (AMD EPYC).", "phonopy, phonon density of states from given force constants (44 atoms): 5 s on 4 vCPUs (AMD EPYC).", "phonopy, phonon dispersion from given force constants (44 atoms): 2 s on 4 vCPUs (AMD EPYC).", "Together these used 123 vCPU-hours."]}}